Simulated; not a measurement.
{"material": "Ba(110) on Ti₅Si₃(10−10) (Mn₅Si₃ structure)", "family": "metal films on silicides and a germanide", "design": {"metal": "Ba(110)", "substrate": "Ti5Si3(10-10)"}, "interface": "Ba(110) on Ti₅Si₃(10−10) (Mn₅Si₃ structure)", "metal_structure": "bcc", "model": "A clean film on a clean face, at 0 K. It is strained to a common cell with at least six of its atoms to a layer, and never to a smaller one or a multiple of that, even where the two lattices match, so it usually meets the face at many different sites. The work of adhesion is the work to part them, or twice the metal's surface energy if that is less. The contact angle follows from it by the Young–Dupré equation.", "method": "r²SCAN+rVV10 with PAW at 450 eV, in the DFT code. The learned potential PET-MAD searched for the face's reconstruction and the film's placing, and DFT relaxed the lowest that it found, with the ceramic's lower half held and the film's outer layers rigid. There is no dipole correction. Each material's crystal and surface energy, and an insulator's band edges, were calculated once beforehand, and aren't among this design's timed runs.", "check_against_measurements": {"summary": "No measurement of wetting was found for these crystals, so the values are unchecked. On insulating oxides and halides, the same method's changes were 0.73 J/m² off, against 0.84 for predicting none.", "properties": {}}, "known_limit": "The work to part is the strained film's, while the metal's surface energy is the unstrained one. The contact angle, the cap on the work of adhesion and any interface energy therefore mix the two, and may be biased where the strain changes the film's area by over 5%, as it does in this cell. The size of that bias wasn't calculated.", "caution": "Some of these results are doubtful; see the notes after them.", "work_of_adhesion_J_per_m2": 0.8, "work_to_part_J_per_m2": 1.83, "work_to_part_before_sides_relax_J_per_m2": 1.99, "work_to_part_by_PET_MAD_J_per_m2": 1.62, "given_back_as_sides_relax_J_per_m2": {"film": 0.12, "ceramic": 0.04}, "contact_angle_degrees": 0, "metal_surface_energy_J_per_m2": 0.4, "ceramic_surface_energy_mean_of_both_faces_J_per_m2": 2.5, "first_layer_above_highest_ceramic_atom_angstrom": 2.31, "first_layer_to_nearest_ceramic_atom": {"Ba–Si": {"least_angstrom": 3.38, "mean_angstrom": 3.44, "film_atoms": 6, "film_atoms_near_the_least": 6, "near_means_within_angstrom": 0.35}, "Ba–Ti": {"least_angstrom": 3.35, "mean_angstrom": 3.43, "film_atoms": 6, "film_atoms_near_the_least": 6, "near_means_within_angstrom": 0.35}}, "in_the_top_angstrom_of_a_cell_of_the_bare_face": "2 Si and 4 Ti", "area_angstrom2": 113.7, "film_principal_strains": [0.0491, 0.0182], "angle_as_laid_between_film_shortest_in_plane_bond_and_face_shortest_repeat_degrees": 16.2, "k_mesh": [3, 2, 1], "crystals": ["Ti₅Si₃ is indexed in P63/mcm, with a = 7.432 Å, c = 5.100 Å, as DFT relaxed it. It started from the Crystallography Open Database's entry 1541130, which PET-MAD relaxed first."], "structure_relaxed_by_PET_MAD": {"cell_angstrom": [[-7.432, 5.1, 0.0], [-7.432, -10.201, 0.0], [0.0, 0.0, 35.82]], "elements": ["Si", "Si", "Si", "Si", "Si", "Si", "Ti", "Ti", "Ti", "Ti", "Ti", "Ti", "Ti", "Ti", "Ti", "Ti", "Ti", "Ti", "Si", "Si", "Si", "Ti", "Ti", "Ti", "Ti", "Ti", "Ti", "Si", "Si", "Si", "Ti", "Ti", "Ti", "Ti", "Ti", "Ti", "Ti", "Ti", "Ti", "Ti", "Ti", "Ti", "Si", "Si", "Si", "Si", "Si", "Si", "Si", "Si", "Si", "Si", "Si", "Si", "Ti", "Ti", "Ti", "Ti", "Ti", "Ti", "Ti", "Ti", "Ti", "Ti", "Ti", "Ti", "Si", "Si", "Si", "Ti", "Ti", "Ti", "Ti", "Ti", "Ti", "Si", "Si", "Si", "Ti", "Ti", "Ti", "Ti", "Ti", "Ti", "Ti", "Ti", "Ti", "Ti", "Ti", "Ti", "Si", "Si", "Si", "Si", "Si", "Si", "Ba", "Ba", "Ba", "Ba", "Ba", "Ba", "Ba", "Ba", "Ba", "Ba", "Ba", "Ba", "Ba", "Ba", "Ba", "Ba", "Ba", "Ba", "Ba", "Ba", "Ba", "Ba", "Ba", "Ba"], "positions_angstrom": [[-13.401, -3.827, 5.5], [-5.969, 1.273, 5.5], [-5.969, -3.827, 5.5], [-8.896, -1.276, 5.5], [-8.896, -6.376, 5.5], [-1.464, -1.276, 5.5], [-11.148, -5.102, 5.896], [-3.716, -0.001, 5.896], [-11.148, -0.001, 5.896], [-11.15, -2.551, 5.88], [-3.718, 2.549, 5.88], [-3.718, -2.551, 5.88], [-6.492, -6.379, 6.388], [-6.492, 3.821, 6.388], [-6.492, -1.279, 6.388], [-8.374, -3.824, 6.388], [-8.374, -8.924, 6.388], [-8.374, 1.277, 6.388], [-11.969, -1.28, 8.013], [-11.969, -6.38, 8.013], [-4.537, -1.28, 8.013], [-13.01, -3.828, 8.05], [-5.578, 1.273, 8.05], [-5.578, -3.828, 8.05], [-9.289, -1.273, 8.05], [-9.289, -6.374, 8.05], [-1.857, -1.273, 8.05], [-10.329, -3.822, 8.013], [-2.897, 1.278, 8.013], [-2.897, -3.822, 8.013], [-8.357, -3.824, 9.636], [-8.357, -8.924, 9.636], [-8.357, 1.276, 9.636], [-6.508, -6.376, 9.636], [-6.508, 3.825, 9.636], [-6.508, -1.275, 9.636], [-11.148, -5.1, 10.157], [-3.716, -0.0, 10.157], [-3.716, -5.1, 10.157], [-11.148, -2.55, 10.16], [-3.716, 2.55, 10.16], [-3.716, -2.55, 10.16], [-8.889, -1.275, 10.553], [-8.889, -6.375, 10.553], [-1.457, -1.275, 10.553], [-13.406, -3.825, 10.553], [-5.974, 1.275, 10.553], [-5.974, -3.825, 10.553], [-9.692, -3.823, 11.945], [-2.258, 1.277, 11.943], [-9.689, 1.278, 11.944], [-5.171, -6.373, 11.938], [-12.6, -6.372, 11.937], [-5.17, -1.272, 11.945], [-7.434, -5.101, 12.326], [0.0, 0.003, 12.324], [-7.433, 0.003, 12.332], [-7.433, -2.548, 12.33], [-7.432, -7.648, 12.33], [-7.431, 2.556, 12.326], [-10.22, -1.275, 12.874], [-10.215, -6.376, 12.875], [-2.782, -1.276, 12.877], [-12.078, -3.823, 12.844], [-4.641, 1.278, 12.841], [-4.642, -3.823, 12.841], [-8.23, -1.276, 14.485], [-8.221, -6.373, 14.489], [-8.212, 3.838, 14.486], [-9.318, -3.826, 14.49], [-1.894, 1.278, 14.487], [-9.314, 1.277, 14.491], [-5.503, -6.379, 14.474], [-12.93, -6.369, 14.469], [-5.509, -1.272, 14.492], [-6.617, -8.93, 14.465], [-6.608, 1.295, 14.457], [-6.608, -3.834, 14.455], [-12.02, -3.818, 16.024], [-4.598, 1.287, 16.03], [-4.588, -3.824, 16.017], [-10.133, -1.272, 16.206], [-10.136, -6.364, 16.195], [-2.72, -1.271, 16.156], [-7.367, -5.09, 16.605], [0.05, 0.014, 16.626], [-7.367, 0.018, 16.569], [-7.363, -2.568, 16.576], [-7.374, -7.659, 16.601], [-7.375, 2.562, 16.604], [-5.13, -6.382, 17.026], [-12.561, -6.345, 17.015], [-5.136, -1.265, 17.07], [-9.617, -3.818, 17.069], [-2.204, 1.299, 17.058], [-9.615, 1.278, 17.064], [-12.561, -8.78, 19.305], [-16.641, -6.298, 19.41], [-19.742, -8.998, 19.29], [-19.818, -14.001, 19.357], [-16.209, -11.498, 19.434], [-23.81, -11.476, 19.51], [-11.381, -7.075, 23.288], [-15.093, -4.517, 23.265], [-16.264, -8.884, 23.19], [-17.416, -13.232, 23.291], [-19.961, -6.313, 23.179], [-21.097, -10.667, 23.266], [-13.79, -7.983, 26.779], [-17.506, -5.433, 26.779], [-18.744, -9.683, 26.779], [-19.983, -13.933, 26.779], [-15.028, -12.233, 26.779], [-23.699, -11.383, 26.779], [-11.312, -7.133, 30.32], [-15.028, -4.583, 30.32], [-16.267, -8.833, 30.32], [-17.506, -13.083, 30.32], [-19.983, -6.283, 30.32], [-21.221, -10.533, 30.32]]}, "structure_relaxed_by_DFT": {"cell_angstrom": [[-7.432, 5.1, 0.0], [-7.432, -10.201, 0.0], [0.0, 0.0, 35.82]], "elements": ["Si", "Si", "Si", "Si", "Si", "Si", "Ti", "Ti", "Ti", "Ti", "Ti", "Ti", "Ti", "Ti", "Ti", "Ti", "Ti", "Ti", "Si", "Si", "Si", "Ti", "Ti", "Ti", "Ti", "Ti", "Ti", "Si", "Si", "Si", "Ti", "Ti", "Ti", "Ti", "Ti", "Ti", "Ti", "Ti", "Ti", "Ti", "Ti", "Ti", "Si", "Si", "Si", "Si", "Si", "Si", "Si", "Si", "Si", "Si", "Si", "Si", "Ti", "Ti", "Ti", "Ti", "Ti", "Ti", "Ti", "Ti", "Ti", "Ti", "Ti", "Ti", "Si", "Si", "Si", "Ti", "Ti", "Ti", "Ti", "Ti", "Ti", "Si", "Si", "Si", "Ti", "Ti", "Ti", "Ti", "Ti", "Ti", "Ti", "Ti", "Ti", "Ti", "Ti", "Ti", "Si", "Si", "Si", "Si", "Si", "Si", "Ba", "Ba", "Ba", "Ba", "Ba", "Ba", "Ba", "Ba", "Ba", "Ba", "Ba", "Ba", "Ba", "Ba", "Ba", "Ba", "Ba", "Ba", "Ba", "Ba", "Ba", "Ba", "Ba", "Ba"], "positions_angstrom": [[-13.401, -3.827, 5.5], [-5.969, 1.273, 5.5], [-5.969, -3.827, 5.5], [-8.896, -1.276, 5.5], [-8.896, -6.376, 5.5], [-1.464, -1.276, 5.5], [-11.148, -5.102, 5.896], [-3.716, -0.001, 5.896], [-11.148, -0.001, 5.896], [-11.15, -2.551, 5.88], [-3.718, 2.549, 5.88], [-3.718, -2.551, 5.88], [-6.492, -6.379, 6.388], [-6.492, 3.821, 6.388], [-6.492, -1.279, 6.388], [-8.374, -3.824, 6.388], [-8.374, -8.924, 6.388], [-8.374, 1.277, 6.388], [-11.969, -1.28, 8.013], [-11.969, -6.38, 8.013], [-4.537, -1.28, 8.013], [-13.01, -3.828, 8.05], [-5.578, 1.273, 8.05], [-5.578, -3.828, 8.05], [-9.289, -1.273, 8.05], [-9.289, -6.374, 8.05], [-1.857, -1.273, 8.05], [-10.329, -3.822, 8.013], [-2.897, 1.278, 8.013], [-2.897, -3.822, 8.013], [-8.357, -3.824, 9.636], [-8.357, -8.924, 9.636], [-8.357, 1.276, 9.636], [-6.508, -6.376, 9.636], [-6.508, 3.825, 9.636], [-6.508, -1.275, 9.636], [-11.148, -5.1, 10.157], [-3.716, -0.0, 10.157], [-3.716, -5.1, 10.157], [-11.148, -2.55, 10.16], [-3.716, 2.55, 10.16], [-3.716, -2.55, 10.16], [-8.889, -1.275, 10.553], [-8.889, -6.375, 10.553], [-1.457, -1.275, 10.553], [-13.406, -3.825, 10.553], [-5.974, 1.275, 10.553], [-5.974, -3.825, 10.553], [-9.692, -3.825, 11.945], [-2.26, 1.275, 11.943], [-9.691, 1.275, 11.945], [-5.165, -6.373, 11.94], [-12.595, -6.373, 11.942], [-5.165, -1.273, 11.946], [-7.43, -5.1, 12.316], [0.003, 0.002, 12.317], [-7.429, 0.002, 12.323], [-7.43, -2.549, 12.319], [-7.429, -7.65, 12.318], [-7.428, 2.552, 12.317], [-10.215, -1.274, 12.872], [-10.212, -6.376, 12.87], [-2.781, -1.274, 12.869], [-12.073, -3.824, 12.847], [-4.638, 1.277, 12.849], [-4.639, -3.823, 12.847], [-8.205, -1.275, 14.471], [-8.199, -6.373, 14.471], [-8.199, 3.832, 14.469], [-9.312, -3.824, 14.476], [-1.882, 1.279, 14.471], [-9.311, 1.278, 14.478], [-5.51, -6.375, 14.468], [-12.94, -6.369, 14.471], [-5.51, -1.27, 14.485], [-6.633, -8.926, 14.459], [-6.628, 1.289, 14.459], [-6.63, -3.83, 14.454], [-12.044, -3.822, 15.983], [-4.621, 1.282, 16.002], [-4.613, -3.82, 15.977], [-10.151, -1.271, 16.102], [-10.157, -6.367, 16.083], [-2.738, -1.27, 16.065], [-7.385, -5.096, 16.604], [0.036, 0.008, 16.61], [-7.391, 0.014, 16.587], [-7.384, -2.558, 16.588], [-7.383, -7.653, 16.605], [-7.396, 2.564, 16.602], [-5.13, -6.38, 17.022], [-12.564, -6.36, 17.029], [-5.138, -1.259, 17.062], [-9.646, -3.82, 17.051], [-2.225, 1.294, 17.042], [-9.65, 1.274, 17.056], [-12.7, -8.817, 19.346], [-16.815, -6.292, 19.387], [-19.915, -8.979, 19.298], [-20.002, -14.006, 19.35], [-16.497, -11.535, 19.422], [-24.072, -11.474, 19.442], [-11.368, -7.156, 23.271], [-15.084, -4.593, 23.185], [-16.284, -8.903, 23.175], [-17.499, -13.193, 23.262], [-19.983, -6.33, 23.166], [-21.184, -10.622, 23.19], [-13.792, -7.997, 26.735], [-17.507, -5.447, 26.735], [-18.746, -9.697, 26.735], [-19.985, -13.948, 26.735], [-15.03, -12.247, 26.735], [-23.7, -11.397, 26.735], [-11.314, -7.147, 30.277], [-15.03, -4.597, 30.277], [-16.269, -8.847, 30.277], [-17.507, -13.098, 30.277], [-19.985, -6.297, 30.277], [-21.223, -10.547, 30.277]]}, "work_of_adhesion_is_capped": "The calculated work to part is larger than the metal's own work of cohesion, so the work of adhesion is the latter. The work to part is the interface's, and a margin of under about 0.1 J/m² doesn't settle which would break first.", "notes_on_the_results": {"warnings": ["The first layer's atoms have moved sideways against one another by 1.1 Å in rms, so that layer has turned or rearranged under the rest of the film, and the results are for that structure. In PET-MAD this placing takes 1.62 J/m² to part, against a median of 1.61 for all 16."]}, "run_times": ["search of a film's placings with PET-MAD (120 atoms): 110 s on 16 vCPUs (Intel Xeon).", "r²SCAN+rVV10 relaxation of a slab, 5 runs (24 to 120 atoms): 20 to 477 s each on 16 vCPUs (AMD EPYC, Intel Xeon)."]}